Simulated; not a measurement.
{"conductor": "Ta (bcc)", "boundary": "Σ3 (55-4)/(-1-18)[1-10] asymmetric tilt boundary", "disorientation_deg": 60.0, "series": ["The resistance of grain boundaries in Ta (bcc): the misorientation of the (111) twin, on other planes through [1-10]", "The resistance of the Σ3 (55-4)/(-1-18)[1-10] asymmetric tilt boundary in cubic conductors"], "method": "Landauer transmission at zero bias between two semi-infinite perfect crystals, from plane-wave PAW DFT in our DFT code, in r²SCAN, PBEsol, LAK (the meta-GGA of Lebeda, Aschebrock and Kümmel) and PBEsol+SOC (with spin–orbit coupling), all on one structure. The junction's potential comes from a slab of 121 atoms, with about 15 Å or more of each crystal, k-points that span 38 Å or more, a Gaussian smearing of 0.1 eV and no search for lower electronic states. Each crystal's potential comes from a bulk run of its own. The plane waves fade out smoothly around 330 eV in r²SCAN, 300 eV in PBEsol, 570 eV in LAK and 300 eV in PBEsol+SOC. The conductance per area, G, is averaged over the electrons' energies at 300 K, with the atoms at rest, and is summed over 236 inequivalent k-points in r²SCAN, which the program refined. With G₁ and G₂ the perfect crystals' ballistic conductances, the specific resistance is 1/G − (1/G₁ + 1/G₂)/2, a formula that takes the arriving electrons' directions to be randomised. 1 fΩ m² is 10⁻¹⁵ Ω m². In r²SCAN, PBEsol, LAK and PBEsol+SOC we left out the program's second self-consistent run, at 300 K and on refined k-points.", "structure_found_by": "The clean boundary is flat, ordered and at 0 K. 1,481 trials on interatomic potentials, ranked by the learned potential PET-MAD, proposed its forms. r²SCAN relaxed the best in a periodic bicrystal, whose boundaries are about 13 Å apart, and this is the lowest that ended soundly, or the simplest that ties with it. It was then set between two perfect crystals at r²SCAN's lattice, which were held at the offset of that bicrystal's grains, and r²SCAN relaxed the 19 Å between them again, in a slab with about 7 Å or more of each.", "tests": "On 15 ordered grain boundaries in 11 conductors, 25 Å of each crystal in the slab changed the resistance by at most 0.5%. Relaxing a region about 10 Å thicker around each of those boundaries changed its resistance by at most 2%. As a second code, SIESTA with TBtrans repeated 200 of our smaller ordered boundaries in PBEsol, on the same structures and by the same formula. Of those, 95 had a guest, and 183 were drawn at random. It gave no result on 2 more. Our DFT code's whole resistance differed from SIESTA's by a median 1.3%, and by at most 20%.", "lab_check": "This method missed its lab check. As a share of what measured polycrystals show for each boundary crossed, which is itself uncertain by up to twofold, the median resistance of clean coincidence boundaries was about 90% in Al, 20% in Cu and 20% in Ni. Against less certain measurements it was about 50% in Au and 80% in Mo. Aluminium's coherent twin resisted 9 times as much as in its one measurement, in each of two programs. Earlier studies by this method missed too, as real boundaries in bulk metals resisted more than the calculated ones.", "results": {"r²SCAN": {"specific_resistance_fOhm_m2": 0.516, "conductance_per_fOhm_m2": 0.9171, "perfect_crystal's_ballistic_conductance_per_fOhm_m2": {"lower grain": 1.72, "upper grain": 1.76}, "percent_of_channels_reflected": {"lower grain": 46.7, "upper grain": 48.0}, "percent_that_must_reflect_for_want_of_a_channel_at_the_same_wavevector_of_this_cell": {"lower grain": 11.0, "upper grain": 13.0}, "program's_estimate_of_the_k_sum's_error_in_the_conductance_percent": 0.7}, "PBEsol": {"specific_resistance_fOhm_m2": 0.497, "conductance_per_fOhm_m2": 0.9471, "perfect_crystal's_ballistic_conductance_per_fOhm_m2": {"lower grain": 1.77, "upper grain": 1.81}, "percent_of_channels_reflected": {"lower grain": 46.5, "upper grain": 47.7}, "percent_that_must_reflect_for_want_of_a_channel_at_the_same_wavevector_of_this_cell": {"lower grain": 11.0, "upper grain": 13.0}, "program's_estimate_of_the_k_sum's_error_in_the_conductance_percent": 0.6}, "LAK": {"specific_resistance_fOhm_m2": 0.546, "conductance_per_fOhm_m2": 0.8712, "perfect_crystal's_ballistic_conductance_per_fOhm_m2": {"lower grain": 1.63, "upper grain": 1.69}, "percent_of_channels_reflected": {"lower grain": 46.6, "upper grain": 48.5}, "percent_that_must_reflect_for_want_of_a_channel_at_the_same_wavevector_of_this_cell": {"lower grain": 12.0, "upper grain": 15.0}, "program's_estimate_of_the_k_sum's_error_in_the_conductance_percent": 0.6}, "PBEsol+SOC": {"specific_resistance_fOhm_m2": 0.507, "conductance_per_fOhm_m2": 0.9357, "perfect_crystal's_ballistic_conductance_per_fOhm_m2": {"lower grain": 1.76, "upper grain": 1.8}, "percent_of_channels_reflected": {"lower grain": 46.8, "upper grain": 48.1}, "percent_that_must_reflect_for_want_of_a_channel_at_the_same_wavevector_of_this_cell": {"lower grain": 11.0, "upper grain": 13.0}, "program's_estimate_of_the_k_sum's_error_in_the_conductance_percent": 0.7}}, "range_across_methods_as_percent_of_their_mean": 9.4, "resistivity_that_one_such_boundary_across_a_line_every_10_nm_would_add_uOhm_cm": {"r²SCAN": 5.16, "PBEsol": 4.97, "LAK": 5.46, "PBEsol+SOC": 5.07}, "copper_calculated_likewise": {"boundary": "Σ5 (210)[001] symmetric tilt boundary", "specific_resistance_fOhm_m2": {"r²SCAN": 0.142, "PBEsol": 0.14, "LAK": 0.146}, "this_boundary's_over_that": {"r²SCAN": 3.6, "PBEsol": 3.5, "LAK": 3.7}}, "the_boundary": {"about": "In r²SCAN, for the clean boundary in the periodic bicrystal. A bond joins atoms within 3.99 Å. An atom is disturbed if its neighbours lie, as a root mean square, over a tenth of the shortest bond from their places in either grain.", "lattice_constants_A": [3.305, 3.305, 3.305], "energy_J_m2": 0.7, "excess_volume_A3_per_A2": 0.07, "repeat's_area_A2": 44.4, "the_boundary's_plane_is": "no mirror or glide plane", "disturbed_atoms_per_nm2": 20.3, "net_bonds_missing_per_nm2": 0.0, "shortest_distances_A": {"bicrystal": {"Ta–Ta": 2.58}, "bulk": {"Ta–Ta": 2.86}}}, "its_electrons": {"method": "r²SCAN", "percent_reflected_at_0.15_eV_below_the_Fermi_level_at_it_and_0.15_eV_above": [48, 47, 47], "least_and_most_Bader_charge_e": {"between_the_crystals": {"Ta": [-0.32, 0.17]}, "in_the_lower_crystal": {"Ta": 0.0}}}, "structure": {"repeat_in_the_plane_A": [[4.6737, 0.0, 0.0], [-2.3369, 9.4924, 0.0]], "lower_crystal": {"fills_the_heights_below_A": 4.55, "vectors_A": [[-4.6737, 0.0, 0.0], [2.3369, -9.4924, 0.0], [2.3369, -4.0271, 0.4068]], "atoms_A": [["Ta", 1.168, 2.014, 7.195]]}, "atoms_between_A": [["Ta", 1.168, 7.188, 4.746], ["Ta", 3.505, 3.159, 5.16], ["Ta", -1.168, 8.619, 5.56], ["Ta", 1.168, 4.601, 5.984], ["Ta", 3.505, 0.558, 6.39], ["Ta", -1.168, 6.04, 6.792], ["Ta", 1.168, 2.004, 7.185], ["Ta", 1.168, 7.453, 7.623], ["Ta", 3.505, 3.455, 8.012], ["Ta", -1.168, 8.897, 8.412], ["Ta", 1.168, 4.884, 8.83], ["Ta", 3.505, 0.842, 9.221], ["Ta", -1.168, 6.323, 9.658], ["Ta", 1.168, 2.265, 9.956], ["Ta", 1.168, 7.759, 10.482], ["Ta", 3.505, 3.717, 10.86], ["Ta", -1.168, 9.138, 11.241], ["Ta", 1.168, 5.247, 11.654], ["Ta", 3.505, 1.117, 12.065], ["Ta", -1.168, 6.457, 12.639], ["Ta", 1.168, 2.83, 12.656], ["Ta", 1.168, 8.057, 13.352], ["Ta", 1.168, 0.571, 13.89], ["Ta", 3.505, 3.435, 14.038], ["Ta", 1.168, 5.498, 14.543], ["Ta", -1.168, 7.735, 15.133], ["Ta", 3.505, 0.665, 15.412], ["Ta", 1.168, 2.957, 15.752], ["Ta", -1.168, 5.23, 16.214], ["Ta", 1.168, 7.544, 16.653], ["Ta", 1.168, 0.383, 17.029], ["Ta", 3.505, 2.667, 17.396], ["Ta", 1.168, 4.951, 17.811], ["Ta", -1.168, 7.245, 18.265], ["Ta", 3.505, 0.076, 18.658], ["Ta", 1.168, 2.381, 19.038], ["Ta", 3.505, 4.65, 19.47], ["Ta", 1.168, 6.946, 19.88], ["Ta", -1.168, 9.279, 20.278], ["Ta", 3.505, 2.073, 20.686], ["Ta", 1.168, 4.357, 21.11], ["Ta", -1.168, 6.677, 21.497], ["Ta", 1.168, 8.976, 21.912], ["Ta", 1.168, 1.782, 22.326], ["Ta", 3.505, 4.086, 22.724], ["Ta", 1.168, 6.387, 23.133], ["Ta", -1.168, 8.69, 23.539]], "upper_crystal": {"fills_the_heights_above_A": 23.743, "vectors_A": [[4.6737, 0.0, 0.0], [2.3369, 9.4924, 0.0], [2.3369, 2.3012, 0.4068]], "atoms_A": [["Ta", -3.505, 11.565, 20.692]]}}, "run_times": ["r²SCAN relaxation between two leads, in our DFT code (81 atoms): 224 s on 32 vCPUs (AMD EPYC 9755).", "r²SCAN transmission in our DFT code (121 atoms): 101 s on one H100.", "PBEsol transmission in our DFT code (121 atoms): 140 s on one H100.", "LAK transmission in our DFT code (121 atoms): 110 s on one H100.", "PBEsol+SOC transmission in our DFT code (121 atoms): 978 s on one H100."]}